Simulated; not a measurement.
{"formula": "La2MoO6", "space_group": "P2_1/c", "property": "spin–orbit splittings at the band edges", "method": {"name": "r²SCAN with spin–orbit coupling", "program": "dft", "known_error": "In our tests on 11 semiconductors with no atom heavier than tellurium, r²SCAN's split-off energies were typically 5% under the measured ones (in Carrier and Wei, arXiv:cond-mat/0403409), while its gaps are usually too narrow, and its spin splittings have had only one test against measurement (Sakano et al., arXiv:1205.3005)."}, "notes": ["The bands, and so the gap, were made self-consistent with spin–orbit coupling, with no atom moved.", "The crystal has an inversion, which with time reversal keeps every level twofold, so no band's spins are split.", "Coordinates of k are in the reciprocal axes of the conventional cell.", "The remaining notes are on the crystal's structure and ground state.", "The gap in r²SCAN is typically 20 to 30% too narrow, by our tests."], "caution": "The crystal's structure or ground state is in some doubt; see the notes after the results.", "values": {"r²SCAN_gap_without_the_coupling_eV": 2.73, "r²SCAN_gap_with_the_coupling_eV": 2.72, "valence_top_at": "near k = (0, 0.4, 0)", "conduction_bottom_at": "Γ", "valence_spin_splitting_meV": 0, "valence_spin_splitting_coefficient_α_eV_Å": 0, "conduction_spin_splitting_meV": 0, "conduction_spin_splitting_coefficient_α_eV_Å": 0}, "measured": ["Measured on La2MoO6 (I-42m): band gap 3.65 eV (powder, absorption edge from reflection spectrum)."], "structure": {"cell": {"a": 5.565, "b": 6.258, "c": 9.153, "beta": 122.11}, "sites": [["La", "4e", 0.2842, 0.0862, 0.7507], ["Mo", "2a", 0, 0, 0], ["O", "4e", 0.094, 0.059, 0.2286], ["O", "4e", 0.2082, 0.7357, 0.0747], ["O", "4e", 0.3372, 0.1481, 0.0482]], "relaxed_in": "r²SCAN", "starting_structure": "a calculated one from the Materials Project"}, "ground_state": {"method": "r²SCAN", "program": "dft", "energy_above_hull_meV_per_atom": 92, "magnetic_order": "none"}, "notes_on_the_results": {"notes": ["Without the coupling, neither edge is a threefold level that lies clear of the other bands, so no split-off energy is given.", "The remaining notes are on the crystal's structure and ground state.", "The crystal lies 92 meV per atom above another structure of this formula, one from the Materials Project in space group I4_1/acd."]}, "run_times": {"this_property": ["r²SCAN+SOC single point with band energies (18 atoms, 36 k-points, with a search for the band edges over many further k-points): 27 s on 16 vCPUs (AMD EPYC)."]}}